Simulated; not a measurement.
{"formula": "Li3At2Cl", "space_group": "Imm2", "property": "spin–orbit splittings at the band edges", "method": {"name": "r²SCAN with spin–orbit coupling", "program": "dft", "known_error": "In our tests on 11 semiconductors with no atom heavier than tellurium, r²SCAN's split-off energies were typically 5% under the measured ones (in Carrier and Wei, arXiv:cond-mat/0403409), while its gaps are usually too narrow, and its spin splittings have had only one test against measurement (Sakano et al., arXiv:1205.3005)."}, "notes": ["The bands, and so the gap, were made self-consistent with spin–orbit coupling, with no atom moved.", "The remaining notes are on the crystal's structure and ground state.", "Nearly all the compounds of At from which the hull is built are copies of like elements' compounds, so a missing competing phase is likelier than usual.", "Spin–orbit coupling, left out unless a result names it, is strong in At. In our r²SCAN tests it raised four astatides' formation energies by 0.2 eV per At atom, lowered KAtF₄'s by as much, and narrowed the astatides' gaps by up to 0.9 eV.", "The gap in r²SCAN+rVV10 is typically 20 to 30% too narrow, by our tests.", "With spin–orbit coupling a gap in r²SCAN+rVV10 is usually too narrow, so it needn't be nearer the real one than the gap without."], "values": {"r²SCAN_gap_without_the_coupling_eV": 3.68, "r²SCAN_gap_with_the_coupling_eV": 3.09, "valence_top_at": "Γ", "conduction_bottom_at": "Γ", "valence_spin_splitting_meV": 0, "valence_spin_splitting_coefficient_α_eV_Å": 0.08, "conduction_spin_splitting_meV": 0, "conduction_spin_splitting_coefficient_α_eV_Å": 0.06}, "structure": {"cell": {"a": 4.415, "b": 13.35, "c": 6.019}, "sites": [["Li", "2a", 0, 0, 0], ["Li", "4d", 0, 0.3543, 0.1016], ["At", "4d", 0, 0.1617, 0.3116], ["Cl", "2b", 0, 0.5, 0.3215]], "relaxed_in": "r²SCAN+rVV10", "starting_structure": "a guess, made by putting other elements into another crystal's structure, with its cell estimated from like compounds, by learned potentials and a fit to DFT's volumes"}, "ground_state": {"method": "r²SCAN+rVV10", "program": "dft", "energy_above_hull_meV_per_atom": 37, "magnetic_order": "none"}, "notes_on_the_results": {"notes": ["Without the coupling, neither edge is a threefold level that lies clear of the other bands, so no split-off energy is given.", "Spins at the valence edge: the band's two branches lie within 1 meV of each other. Near Γ they part by 2αk, with a linear coefficient α of 0.08 eV Å along [1 0 0] and next to nothing across it. The spins keep mostly to one axis, along [0 1 0]. Their component along it makes up 100% of their squared length, with each direction of k weighted by its splitting squared. Rashba's pattern makes up 52% of the spins' squared length, with the same weights.", "Spins at the conduction edge: the band's two branches lie within 1 meV of each other. Near Γ they part by 2αk, with a linear coefficient α of 0.06 eV Å across [0 0 1] and next to nothing along it. The spins circle round the point at right angles to k, in Rashba's pattern. Their component along any one axis makes up at most 58% of their squared length, with each direction of k weighted by its splitting squared. Rashba's pattern makes up 99% of the spins' squared length, with the same weights."]}, "run_times": {"this_property": ["r²SCAN single point, 2 runs (6 atoms): 12 s (48 k-points) and 26 s (240 k-points) on 4 vCPUs (Intel Xeon).", "r²SCAN single point with band energies, 2 runs (6 atoms, 48 k-points): 13 s (bands at 8 k-points) and 24 s (bands at 78 k-points) on 4 vCPUs (Intel Xeon).", "r²SCAN+SOC single point with band energies (6 atoms, 48 k-points, with a search for the band edges over many further k-points): 68 s on 16 vCPUs (Intel Xeon).", "Together these used 23 vCPU-minutes."]}}